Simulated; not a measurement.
{"material": "amorphous Hf₅₈Si₂₇Al₁₅ oxide", "nominal_atomic_percent": {"Al": 5.13, "Hf": 19.83, "O": 65.81, "Si": 9.23}, "how_its_cells_were_made": "The learned potential PET-MAD-S 1.6 cooled 6 melts of about 100 atoms (starting temperature 4300 to 4500 K) at 96 to 98 K/ps, with its pressure corrected to DFT's, to 45% of their starting temperature, and then to 300 K in a few ps. VASP, in r²SCAN+rVV10 without spin, then relaxed each glass's atoms and volume at 0 K. Springs kept the hot anions from pairing. So fast a quench leaves more disorder than a real glass has, and the composition may really crystallise or unmix.", "cell": "Number 5 of 6. One cell's values scatter about the glass's.", "atoms_in_the_cell": {"Al": 6, "Hf": 19, "O": 65, "Si": 9}, "structure": {"method": "A learned potential's quench, last relaxed in r²SCAN+rVV10 by our DFT code.", "cubic_cell_side_angstrom": 10.851, "positions_angstrom": {"Al": [[10.8, 0.67, 1.55], [7.96, 3.16, 8.43], [1.69, 10.73, 7.97], [6.63, 2.91, 0.49], [2.34, 0.31, 5.43], [4.44, 0.96, 3.98]], "Hf": [[7.64, 0.16, 2.67], [1.48, 3.0, 3.79], [3.41, 3.08, 6.41], [4.04, 4.69, 1.11], [8.83, 5.6, 10.23], [0.65, 7.46, 8.92], [6.9, 9.02, 7.42], [10.59, 9.22, 5.88], [5.64, 6.03, 5.68], [9.99, 8.73, 2.45], [4.93, 8.95, 3.6], [8.14, 10.78, 10.32], [9.81, 1.37, 4.82], [9.69, 5.05, 3.56], [0.88, 5.71, 1.03], [1.54, 4.24, 9.0], [1.25, 5.66, 6.09], [8.88, 6.37, 6.98], [2.22, 8.84, 0.83]], "O": [[4.97, 2.93, 10.65], [3.15, 3.2, 2.24], [0.57, 7.46, 1.89], [1.54, 9.85, 6.42], [7.42, 1.45, 1.05], [6.66, 10.75, 6.5], [2.44, 4.58, 10.82], [1.46, 3.75, 7.06], [8.64, 8.31, 5.97], [0.91, 1.07, 4.63], [3.7, 10.27, 4.66], [5.87, 8.44, 1.89], [9.65, 5.42, 1.23], [8.75, 1.66, 9.0], [5.28, 1.86, 5.37], [10.1, 0.9, 10.84], [3.08, 8.37, 2.67], [5.95, 3.88, 1.8], [10.18, 5.46, 5.6], [10.83, 3.2, 9.71], [3.72, 9.62, 10.72], [6.81, 6.19, 2.55], [2.73, 1.68, 10.79], [9.63, 0.77, 2.87], [2.86, 5.86, 2.3], [1.85, 6.07, 8.04], [7.73, 1.32, 4.56], [5.7, 4.59, 4.3], [0.07, 7.44, 6.92], [7.56, 3.81, 10.13], [10.4, 3.24, 4.5], [8.68, 9.83, 1.16], [6.82, 6.9, 7.29], [8.17, 9.61, 8.77], [4.21, 7.01, 4.42], [0.64, 9.95, 1.38], [1.62, 6.91, 4.55], [0.47, 0.98, 8.45], [3.32, 3.1, 8.64], [1.88, 7.25, 10.64], [5.05, 6.28, 0.58], [8.15, 9.21, 3.57], [9.39, 7.13, 8.9], [0.63, 4.58, 2.73], [0.14, 5.62, 9.94], [7.24, 2.53, 6.98], [9.23, 7.11, 3.54], [5.82, 10.8, 3.39], [3.72, 0.71, 2.29], [7.55, 6.94, 0.14], [8.12, 3.95, 3.2], [6.32, 8.14, 4.9], [4.48, 0.73, 9.11], [4.54, 4.74, 6.68], [3.07, 1.95, 4.63], [5.24, 9.14, 8.5], [8.75, 4.7, 8.11], [2.75, 1.06, 7.02], [0.04, 9.37, 4.01], [1.21, 1.77, 1.99], [9.71, 0.06, 6.27], [7.73, 6.11, 5.1], [6.24, 10.45, 10.57], [2.41, 4.36, 4.95], [1.35, 9.33, 9.05]], "Si": [[6.73, 1.4, 5.92], [6.33, 7.04, 1.21], [7.95, 7.78, 4.5], [2.8, 1.76, 1.56], [2.83, 6.94, 3.52], [6.69, 4.65, 3.05], [10.35, 1.7, 9.44], [4.91, 10.11, 9.74], [3.91, 2.09, 9.74]]}}, "density": {"method": "The volume that VASP's r²SCAN+rVV10 gave after the learned potential's quench.", "known_error": "It was 4% from the measured density (root mean square) in 45 oxide glasses and dense films.", "g_per_cm3": 6.3}, "thermal_conductivity": {"method": "Calculated by the harmonic theory of Allen and Feldman, in r²SCAN+rVV10 without spin, by our plane-wave PAW DFT code. That relaxed the cell's atoms again at its volume, to 0.003 eV/Å, and found its force constants by perturbation theory, at 500 eV and Γ. They were interpolated to 4×4×4 wavevectors, with the long-ranged forces of the Born charges. A mode's diffusivity sums its couplings to the others by the heat flux, and we gave that sum's delta function a Gaussian's standard deviation of 1.3 meV, which is four spacings of the lower half of the modes. The modes have Bose–Einstein statistics, and the structure is frozen at every temperature. Anharmonicity, the long free paths of sound waves, any electrons' heat and a film's interfaces are left out.", "known_error": "It usually reads low, and it failed its check on films. For about 55 bulk oxide glasses at room temperature, it gave a median 0.8 of the measured value, and 0.65 to 1.1 for eight in ten. About a quarter of those were measured as diffusivities, which we multiplied by our own heat capacities. For 19 oxide and nitride films the median was 0.8 too, but that range was 0.5 to 1.6, and it predicted the changes between one laboratory's films no better than assuming none. In–Zn and In–Ga–Zn oxides read 0.45 to 0.75, and no oxide of Hf or Zr could be checked. Other temperatures are nearly unchecked, and the cold values can be much lower still, as Si₃N₄'s was at 100 K.", "at_300_k_w_per_m_k": 0.721, "along_x_y_and_z_at_300_k_w_per_m_k": [0.752, 0.662, 0.749], "by_temperature_w_per_m_k": {"100 K": 0.347, "150 K": 0.481, "200 K": 0.584, "250 K": 0.663, "300 K": 0.721, "400 K": 0.798, "500 K": 0.843, "600 K": 0.871}}, "dielectric_response": {"method": "Perturbation theory in r²SCAN+rVV10 by our DFT code, on a shifted 2×2×2 mesh, with the ions' part from the harmonic modes at Γ. One soft mode can dominate that part in a cell.", "known_error": "These weren't themselves checked against measurements. In 356 oxide cells both constants were a median 2% above those of a method in VASP, whose static constant erred by about 25% against measured oxides. That one was 1.6 to 1.8 times too high for five of nine films with much La or Zr, and only 0.4 to 0.6 of the four highest measured constants, those of Nb₂O₅, SrTa₂O₆, LaLuO₃ and a bismuth borate.", "electronic_dielectric_constant": 3.38, "static_dielectric_constant": 10.5, "mean_born_charges_e": {"Al": 2.97, "Hf": 4.62, "O": -2.11, "Si": 3.5}}, "run_times": ["r²SCAN+rVV10 relaxation, perturbation theory with a field and Allen–Feldman sums in our DFT code (99 atoms): 685 s on 16 vCPUs (AMD EPYC)."]}